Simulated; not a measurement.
{"formula": "LaInTe2", "space_group": "Amm2", "property": "electronic permittivity and Born charges", "method": {"name": "HSE06 perturbation theory, with the ions held, on the structure from r²SCAN+rVV10", "program": "dft", "known_error": "In our tests of HSE06 on 19 crystals without moments, the electronic permittivity was typically 2% from the measured one, and at worst 35% too low."}, "notes": ["The indices and the reflectance, at normal incidence, hold well below the gap and above the vibrations, and the polarisability is by Clausius and Mossotti's relation. A single permittivity is a mean over directions, and the single index and the reflectance follow from the mean electronic permittivity. The principal indices are listed lowest first, and the birefringence is their spread.", "Tensors have x along a and y in the plane of a and b, and a Born tensor is that of the atom at its site's listed position, with a row for each direction of the field. An element's sites are numbered in the structure's order.", "The structure's stability wasn't tested in HSE06.", "The values leave out spin–orbit coupling."], "caution": "Some of these results are doubtful; see the notes after them.", "structure": {"cell": {"a": 4.653, "b": 4.427, "c": 12.048}, "sites": [["La", "2a", 0, 0, 0], ["In", "2b", 0.5, 0, 0.1981], ["Te", "2a", 0, 0, 0.7104], ["Te", "2b", 0.5, 0, 0.4344]], "relaxed_in": "r²SCAN+rVV10", "starting_structure": "a calculated one from the Alexandria database"}, "values": {"electronic_permittivity": 18.4, "refractive_index": 4.29, "principal_refractive_indices": [3.611, 4.205, 4.937], "birefringence": 1.325, "reflectance_below_the_gap": 0.386, "electronic_polarisability_Å3_per_formula_unit": 25.3, "electronic_permittivity_tensor": [[24.4, 0, 0], [0, 17.7, 0], [0, 0, 13.0]], "born_charges_e": [{"site": "La", "mean": 3.83, "tensor": [[4.92, 0, 0], [0, 3.2, 0], [0, 0, 3.39]]}, {"site": "In", "mean": 3.17, "tensor": [[3.21, 0, 0], [0, 4.29, 0], [0, 0, 1.99]]}, {"site": "Te1", "mean": -4.31, "tensor": [[-5.23, 0, 0], [0, -4.84, 0], [0, 0, -2.86]]}, {"site": "Te2", "mean": -2.69, "tensor": [[-2.89, 0, 0], [0, -2.65, 0], [0, 0, -2.52]]}]}, "ground_state": {"method": "r²SCAN+rVV10", "program": "dft", "energy_above_hull_meV_per_atom": 0, "magnetic_order": "none"}, "notes_on_the_results": {"notes": ["The field's first k-mesh was too coarse, so HSE06's response is from a finer one.", "Where the gap without exact exchange is narrow or closed, as it is here, HSE06's electronic permittivity can be far off.", "The remaining notes are on the crystal's structure and ground state.", "In r²SCAN+rVV10, a gap as narrow as this crystal's is often half the real one, or less."]}, "run_times": {"this_property": ["HSE06 single point (4 atoms, 75 k-points): 13 s on 16 vCPUs (AMD EPYC).", "HSE06 DFPT permittivity and Born charges with their ground state (4 atoms, 75 k-points): 5.9 min on 16 vCPUs (AMD EPYC).", "HSE06 DFPT permittivity and Born charges with their ground state (4 atoms, 288 k-points, 2,640-point non-uniform k-mesh for the field's response in a reduced basis, 18-point k-mesh for the exact exchange in that response): 20 min on 32 vCPUs (Intel Xeon).", "Together these used 12 vCPU-hours."]}}